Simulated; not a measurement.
{"formula": "Ra2SnTe2S2", "space_group": "P2_1/m", "property": "electric field gradients and quadrupole couplings", "method": {"name": "r²SCAN+rVV10", "program": "dft", "known_error": "In our tests on 74 crystals, 83 quadrupole couplings of various elements lay typically 10% from the measured ones, and within 25% four times in five, though small ones can be far off."}, "notes": ["The gradients are for atoms at rest. Vzz is the tensor's principal value of largest size. A coupling is the size of eQVzz/h, for the isotope's tabulated quadrupole moment Q (Stone, IAEA, INDC(NDS)-0833, 2021). A site's number counts its element's sites in the structure's order.", "Spin–orbit coupling is left out, which can move the gradients at and beside Sn and Te. In our tests it moved some heavy elements' by next to nothing, and Bi's in Bi₂Se₃ by over half.", "We haven't compared a gradient at Ra1 and Ra2 with measurement, so the known error doesn't cover it.", "The remaining notes are on the crystal's structure and ground state.", "Nearly all the compounds of Ra from which the hull is built are copies of like elements' compounds, so a missing competing phase is likelier than usual.", "The gap in r²SCAN+rVV10 is typically 20 to 30% too narrow, by our tests.", "With spin–orbit coupling a gap in r²SCAN+rVV10 is usually too narrow, so it needn't be nearer the real one than the gap without."], "caution": "Some of these results are doubtful; see the notes after them.", "structure": {"cell": {"a": 7.672, "b": 7.25, "c": 9.325, "beta": 107.74}, "sites": [["Ra", "2e", 0.2136, 0.25, 0.0564], ["Ra", "2e", 0.2041, 0.25, 0.549], ["Sn", "2e", 0.771, 0.25, 0.1911], ["Te", "2e", 0.6097, 0.25, 0.4133], ["Te", "2e", 0.6, 0.25, 0.8897], ["S", "4f", 0.0129, 0.4982, 0.7548]], "relaxed_in": "r²SCAN+rVV10", "starting_structure": "a guess, made by putting other elements into a known structure and scaling its cell"}, "values": {"sites": {"Ra1": {"Vzz_1e21_V_per_m2": -10.3, "asymmetry": 0.97}, "Ra2": {"Vzz_1e21_V_per_m2": 14.6, "asymmetry": 0.39}, "Sn": {"Vzz_1e21_V_per_m2": -1.87, "asymmetry": 0.68}, "Te1": {"Vzz_1e21_V_per_m2": 54.0, "asymmetry": 0.07}, "Te2": {"Vzz_1e21_V_per_m2": 54.2, "asymmetry": 0.06}, "S": {"Vzz_1e21_V_per_m2": 12.0, "asymmetry": 0.09, "Vzz_axis": "towards a neighbouring Sn", "isotope": "33S", "quadrupole_coupling_size_MHz": 20.1, "highest_NQR_line_MHz": 10.1}}}, "ground_state": {"method": "r²SCAN+rVV10", "program": "dft", "energy_above_hull_meV_per_atom": 0, "magnetic_order": "none"}, "notes_on_the_results": {"notes": ["Among the atoms of S, Vzz lies along 2 different directions.", "By Löwdin's projections, S's p orbital along the axis of Vzz holds 1.36 electrons, and the two across it 1.67 each on average. These counts move charge from anions to cations, so they compare only between sites with like neighbours, and to about 0.03 electron. In our tests such counts followed large changes of a gradient, but not always those of about 10%.", "Where the asymmetry is near 1, Vzz's sign and axis say little."]}, "run_times": {"this_property": ["r²SCAN+rVV10 single point with electric field gradients (14 atoms, 90 k-points): 31 s on 16 vCPUs (Intel Xeon).", "r²SCAN+rVV10 single point (14 atoms, 90 k-points): 40 s on 16 vCPUs (Intel Xeon).", "Together these used 19 vCPU-minutes."]}}